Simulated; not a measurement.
{"formula": "Hf2ZrV9", "space_group": "R-3m", "property": "relaxed structure and formation energy", "method": {"name": "r²SCAN", "program": "dft", "known_error": "On magnetic metals in our tests, it missed measured formation enthalpies by 0.08 eV per atom and volumes by 2% on average. Its competing phases and elements may have used any of our builds. Put on one zero, their energies agreed within 0.13 meV per atom in nine of ten, but about one magnetic run in fifty ended in another state."}, "notes": ["A learned potential took the relaxation's first steps, and DFT finished it. No distortion of lower symmetry was looked for, except any that an order of spins or orbitals brings, so the crystal may be unstable against one.", "The values with spin–orbit coupling rest on a further run, with no atom moved and the spins started along c. All the others leave it out.", "The hull is built from a list of measured and predicted phases of these elements, in the same method. Most of those were relaxed by a learned potential and then loosely by DFT, which in a few left the potential's cell as it was.", "In our tests the cohesive energies of 22 transition metals missed by 0.4 eV per atom on average, and a compound carries its elements' errors in proportion.", "The states at the Fermi level are averaged over about 0.1 eV.", "A label such as V1 counts that element's sites, in the structure's order.", "The formation energy is relative to hcp Hf, ω-Zr (lower in r²SCAN than its usual form) and bcc V.", "Our list of phases has no other structure of this formula, so none was compared.", "r²SCAN can give a metal moments that are too large, or that the real one lacks, and can choose the wrong order."], "caution": "Some of these results are doubtful; see the notes after them.", "structure": {"cell": {"a": 5.336, "c": 23.601}, "sites": [["Hf", "6c", 0, 0, 0.145], ["Zr", "3a", 0, 0, 0], ["V", "3b", 0, 0, 0.5], ["V", "6c", 0, 0, 0.3331], ["V", "18h", 0.165, 0.835, 0.2516]], "relaxed_in": "r²SCAN", "before_relaxation": {"source": "a calculated one from the Alexandria database", "space_group": "R-3m", "cell": {"a": 5.34, "c": 23.499}, "sites": [["Hf", "6c", 0, 0, 0.1449], ["Zr", "3a", 0, 0, 0], ["V", "3b", 0, 0, 0.5], ["V", "6c", 0, 0, 0.3333], ["V", "18h", 0.1647, 0.8353, 0.2513]]}}, "values": {"formation_energy_eV_per_atom": 0.079, "energy_above_hull_meV_per_atom": 83, "cohesive_energy_eV_per_atom": 4.96, "band_gap_eV": 0.0, "states_at_fermi_level_per_eV_per_atom": 1.13, "unenhanced_sommerfeld_coefficient_mJ_per_K2_per_mol_of_atoms": 2.67, "density_g_per_cm3": 7.76, "volume_Å3_per_atom": 16.16, "magnetic_order": "ferrimagnetic", "kind_of_order_is_decided_in_this_method": false, "net_moment_μB_per_formula_unit": 0.28, "formation_energy_with_spin_orbit_eV_per_atom": 0.077, "band_gap_with_spin_orbit_eV": 0.0, "states_at_fermi_level_with_spin_orbit_per_eV_per_atom": 1.17, "dimensions_of_bonding": 3, "is_polar": false, "nearest_neighbours_Å": {"V–V": 2.45, "Hf–V": 2.94, "Zr–V": 3.08}, "neighbours": {"Hf": "12 V (3 at 2.94, 6 at 3.06 and 3 at 3.12 Å), 3 Hf at 3.25 Å and 1 Zr at 3.42 Å", "Zr": "18 V (6 at 3.08 and 12 at 3.29 Å) and 2 Hf at 3.42 Å", "V1": "6 V at 2.54 Å and 6 Hf at 3.12 Å [icosahedron]", "V2": "9 V (3 at 2.45, 3 at 2.48 and 3 at 3.08 Å) and 3 Zr at 3.08 Å", "V3": "7 V at 2.45 to 2.70 Å, 3 Hf (1 at 2.94 and 2 at 3.06 Å) and 2 Zr at 3.29 Å [icosahedron]"}, "lowest_mixture_of_other_formulas": [{"formula": "V", "share_of_atoms": 0.75}, {"formula": "HfZr2", "space_group": "P6/mmm", "share_of_atoms": 0.125, "formation_energy_eV_per_atom": -0.03, "structure_is_from": "OQMD"}, {"formula": "Hf", "share_of_atoms": 0.125}], "energy_above_that_mixture_meV_per_atom": 83}, "notes_on_the_results": {"notes": ["The magnetic order is undecided, since the lowest states are too close to rank with confidence.", "In its magnetic order, a distortion strains the crystal by up to 0.8% and shifts atoms by up to 0.02 Å, which is averaged out in the structure that is given."]}, "run_times": {"relaxation_and_ground_state": ["The learned potential PET-OMat, first guess at the structure, which DFT may not use (12 atoms): 11 s on 4 vCPUs (AMD EPYC).", "r²SCAN single point (12 atoms, 49 k-points, spin-polarised): 3.8 min on 4 vCPUs (Intel Xeon).", "r²SCAN single point, 5 runs (24 atoms, spin-polarised, light settings): from 47 s to 5.0 min (both of those: 98 k-points) on 16 vCPUs, summing to 12 min.", "r²SCAN relaxation, 2 runs (12 atoms, 196 k-points, spin-polarised): 31 s (5 steps) and 75 s (7 steps) on 16 vCPUs (Intel Xeon).", "r²SCAN single point, 11 runs (12 atoms, light settings): from 19 s (196 k-points) to 2.1 min (196 k-points, spin-polarised) on 4 vCPUs (Intel Xeon), summing to 11 min.", "r²SCAN single point, 39 runs (spin-polarised): from 18 s to 4.3 min (both of those: 12 atoms, 196 k-points, light settings) on 16 vCPUs, summing to 39 min.", "r²SCAN single point with band energies (12 atoms, 480 k-points, bands at 349 k-points, spin-polarised): 1.7 min on 16 vCPUs (Intel Xeon).", "r²SCAN single point with density of states (12 atoms, 98 k-points, 784-point k-mesh for the density of states, spin-polarised): 39 s on 16 vCPUs (Intel Xeon).", "r²SCAN+SOC single point with density of states (12 atoms, 98 k-points, 784-point k-mesh for the density of states): 3.4 min on 16 vCPUs (Intel Xeon).", "Together these used 17 vCPU-hours."]}}